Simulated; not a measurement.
{"formula": "Ba6PtAu2S", "space_group": "R3", "property": "Mössbauer parameters", "of": {"nucleus": "197Au"}, "method": {"name": "r²SCAN", "program": "dft", "known_error": "Those of linear gold(I) were 11 to 38% too small, and those of square-planar gold(III) up to 1.9 mm/s off, most of all where the measured one is near zero."}, "notes": ["Spin–orbit coupling is left out, which can move the gradients at and beside Pt and Au. In our tests it moved some heavy elements' by next to nothing, and Bi's in Bi₂Se₃ by over half.", "The line was fitted to shifts from −1.47 to +2.45 mm/s, so one outside that range may be further off."], "values": {"sites": {"Au1": {"isomer_shift_mm_per_s": null, "quadrupole_splitting_mm_per_s": -0.73, "Vzz_1e21_V_per_m2": -6.86, "asymmetry": 0, "Vzz_axis": "along c"}, "Au2": {"isomer_shift_mm_per_s": null, "quadrupole_splitting_mm_per_s": -0.09, "Vzz_1e21_V_per_m2": -0.83, "asymmetry": 0, "Vzz_axis": "along c"}}}, "structure": {"cell": {"a": 8.015, "c": 22.561}, "sites": [["Ba", "9b", 0.011, 0.3658, 0], ["Ba", "9b", 0.01, 0.6451, 0.5021], ["Pt", "3a", 0, 0, 0.2458], ["Au", "3a", 0, 0, 0.4301], ["Au", "3a", 0, 0, 0.9323], ["S", "3a", 0, 0, 0.745]], "relaxed_in": "r²SCAN", "starting_structure": "a calculated one from the Alexandria database"}, "ground_state": {"method": "r²SCAN", "program": "dft", "energy_above_hull_meV_per_atom": 71, "magnetic_order": "none"}, "notes_on_the_results": {"notes": ["The parameters are for atoms at rest. Velocities are for the γ ray of 77.3 keV. The splitting has the sign of eQVzz, for the ground level's tabulated quadrupole moment Q of +547 mb (Stone, IAEA, INDC(NDS)-0833, 2021). A site's number counts its element's sites in the structure's order.", "At Au1 the isomer shift comes out as +8.22 mm/s.", "At Au2 the isomer shift comes out as +8.40 mm/s.", "By Löwdin's projections in the DFT code, Au1's d orbitals hold 9.71 electrons, and dxy + dx²−y² − (dxz + dyz)/2 − dz² is 0.00, with z along the axis of Vzz; Au2's d orbitals hold 9.71 electrons, and dxy + dx²−y² − (dxz + dyz)/2 − dz² is −0.01, with z along the axis of Vzz. These counts move charge from anions to cations, so they compare only between sites with like neighbours, and to about 0.03 electron. A positive imbalance makes Vzz more positive, but uneven p orbitals, which aren't counted, often outweigh it.", "The isomer shift is against a source in Pt, from the density at the nucleus by a straight line that is fitted to the measured shifts of 12 sites. It misses those by nearly a fifth of their range, so the shift isn't given as a value."]}, "run_times": {"this_property": ["r²SCAN single point with electric field gradients (10 atoms, 10×10×10 k-mesh): 88 s on 16 vCPUs (Intel Xeon).", "r²SCAN single point with electric field gradients on a coarser k-mesh as a check (10 atoms, 448 k-points): 2.1 min on 4 vCPUs (Intel Xeon).", "r²SCAN single point (10 atoms, 6×6×6 k-mesh): 39 s on 16 vCPUs (Intel Xeon).", "Together these used 42 vCPU-minutes."]}}